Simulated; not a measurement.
{"material": "rutile TiO₂ with 2 Zn for Ti and 4 Sb for Ti in 12 formula units, in the lowest arrangement found, stress-free", "wanted": "its permittivity, soft modes and gap, as a capacitor's dielectric", "series": ["rutile TiO₂ with 2 Zn for Ti and 4 M for Ti in 12 formula units, in the lowest arrangement found, stress-free: M changes", "rutile TiO₂ with 2 Zn for Ti in 12 formula units, made neutral, in the lowest arrangement found, stress-free: what makes it neutral changes", "rutile TiO₂ with n times 1 Zn for Ti and 2 Sb for Ti, in the lowest arrangement found, stress-free: the share changes", "rutile TiO₂ with 2 M for Ti and 4 Sb for Ti in 12 formula units, in the lowest arrangement found, stress-free: M changes"], "method": "Plane-wave PAW DFT in VASP 6.6.1 (a patched build, r10), at 0 K and without spin, in a neutral periodic cell, Ti₆Zn₂Sb₄O₂₄. It has a cutoff of 600 eV, mostly the GW potentials, a correction for Pulay stress, and 8 k-points, moved a quarter of a step off Γ. The learned potential PET-MAD relaxed all 606 distinct arrangements of the added and missing atoms. It then searched for distortions from 222 shaken starts, and PBEsol relaxed its lowest 7 minima and went on from the lowest. The arrangements had two searches, of which the second and longer favoured symmetric ones, and replaced the first only if PBEsol put it 3 meV per formula unit lower. As the cell repeats, its added Sb and Zn atoms form an endless network of sites under 4.7 Å apart. Each functional relaxed the atoms and the lattice itself, and went on downhill wherever a vibration at Γ was unstable, alone or with a strain, whose stiffness was taken from the learned potential. So only distortions with this cell's period were tried. PBEsol then relaxed the cell again from each minimum of a later search that had been lower, though by under 3 meV per formula unit. Its lowest may have another arrangement of the atoms, and the other functionals went on from that one. Force constants are by central differences: along all 105 directions in PBEsol, and along the soft and polar ones (13 in r²SCAN+rVV10 and 13 in the LDA) in the others, with PBEsol's between the rest. Optical permittivities and Born charges are by perturbation theory, which VASP doesn't have for meta-GGAs. So each permittivity that is labelled r²SCAN+rVV10 has that functional's structure and forces, but PBEsol's optical part and Born charges on that structure. For fields of 1 MV/cm, the atoms are relaxed at fixed strain under the field's forces on their zero-field Born charges, with the symmetry that the field leaves. Gaps are on a finer mesh through Γ. A hybrid's is for the r²SCAN+rVV10 structure, as PBEsol's gap there plus the hybrid's change from it on a coarse mesh. The dielectric-dependent hybrid is PBE0 with its share of exact exchange set to 1 over PBEsol's mean optical permittivity there. In r²SCAN+rVV10 the force on an atom of Zn has a numerical ripple as it crosses the real-space grid. That was measured by sliding the whole crystal rigidly, at one k-point, and taken off the force constants, though some of it remains in the structure and in the values in a field. ", "definitions": "Permittivities are relative and at fixed strain, for one domain with classical ions at 0 K, and have no part from moving walls, hopping defects or carriers. a, b and c are the conventional axes of the ideal rutile structure, as this cell deforms them. Where it shears them, values along a, b and c are along the three perpendicular directions that lie nearest to them. A mean is a third of the trace. A numerical range is for every force constant being 0.1 eV/Å² stiffer or softer, and a permittivity is given as over a value where a direction that carries a dipole is too flat to resolve. The permittivity between two fields is the change in electric displacement over the change in field, each applied to the relaxed cell. An axis's soft mode is the lowest transverse vibration that gives at least a tenth of the ions' permittivity along it, or else the one that gives most. Where several give about a tenth, a slight change in the forces can change which that is. A negative frequency is an imaginary one. A polar distortion is one that allows a polarisation which the ions on their ideal sites wouldn't, and may be only a dopant's off-centring. Shifts are from the nearest ideal sites, less the anions' mean shift. Their polarisation has no part from the electrons, and includes that of the atoms that move around a dopant or vacancy, which isn't ferroelectricity. Space groups hold within 0.012 Å, and coordinations are Hoppe's effective ones. A cell's framework is the bonds of the cations on Ti's sites, up to 1.3 times each one's mean length. The cell counts as its phase while it keeps most of the ideal framework's bonds, gains few others, and keeps roughly its shape, so it may be tilted, distorted, or rebuilt around a dopant.", "known_errors": ["Against measurements, where the first method is judged by marks that were set beforehand. In these checks alone, a cell with any polar distortion counts as having a 1/ε of 0, since none of the measured crystals is ferroelectric.", "1/ε of rutile, anatase, SnO₂ and GeO₂ at room temperature, in r²SCAN+rVV10, PBEsol and the LDA: 7 values are off by a mean 27%, 31% and 21%, or with signs −23%, −31% and −19% (mark 20%). That misses.", "1/ε of rutile, titanates and BaZrO₃ under 50 K, in r²SCAN+rVV10, PBEsol and the LDA: 6 values are off by a mean 32%, 49% and 31%, or with signs −27%, −49% and −2.7% (mark 20%). That misses.", "1/ε between undoped oxides or their axes, in r²SCAN+rVV10, PBEsol and the LDA: 20 changes are off by 23%, 24% and 26% of their mean size (mark 50%); the sign is right in 20, 20 and 20 of 20 (mark 80%). That passes. Scored again afterwards, with each polar cell's own permittivity: 20 changes are off by 24%, 26% and 26% of their mean size; the sign is right in 20, 19 and 20 of 20.", "1/ε with doping or alloying, in rutile, perovskites and MgO, where Al in rutile has only a sign, in r²SCAN+rVV10, PBEsol and the LDA: 7 changes are off by 132%, 122% and 136% of their mean size (mark 50%); the sign is right in 8, 5 and 7 of 10 (mark 80%). That misses. Scored again afterwards, with each polar cell's own permittivity: 7 changes are off by 62%, 72% and 63% of their mean size; the sign is right in 8, 6 and 7 of 10.", "SrTiO₃'s permittivity between ±1 MV/cm at room temperature, from a fit that is probably extrapolated, and which of two directions in rutile a field lowers more, in r²SCAN+rVV10, PBEsol and the LDA: 1 value is off by 39%, 54% and 17%, or with signs 39%, 54% and 17% (mark 30%); the sign is right in 1, 1 and 1 of 1 (mark 100%). That misses.", "Undoped oxides' soft modes at room temperature, in r²SCAN+rVV10, PBEsol and the LDA: 11 values are off by a mean 17%, 27% and 15%, or with signs −14%, −27% and −9% (mark 15%). That misses.", "Undoped oxides' lattice constants at room temperature, in r²SCAN+rVV10, PBEsol and the LDA: 12 values are off by a mean 0.2%, 0.3% and 1.2%, or with signs −0.2%, −0.3% and −1.2% (mark 0.5%). That passes.", "Undoped oxides' optical permittivity, which for the first method is PBEsol's on its structure, in r²SCAN+rVV10, PBEsol and the LDA: 7 values are off by a mean 15%, 16% and 15%, or with signs 15%, 16% and 15% (mark 10%). That misses.", "Undoped oxides' gaps, mostly optical ones, in HSE06, the dielectric-dependent hybrid, r²SCAN+rVV10, PBEsol and the LDA: 18 values are off by a mean 8%, 6%, 29%, 42% and 40%, or with signs −2.6%, 3.0%, −29%, −42% and −40% (mark 10%); 11 changes are off by 38%, 20%, 38%, 48% and 43% of their mean size (mark 50%); the sign is right in 10, 11, 10, 9 and 10 of 11 (mark 80%). That passes.", "Undoped rutile TiO₂ is much too soft here. Its permittivity in r²SCAN+rVV10 is about 270 along a and 440 along c, against a measured 90 and 167 at room temperature, and 115 and 251 at 4 K (Samara and Peercy). So it probably turns polar too readily with strain or dopants. In PBEsol even the stress-free crystal distorts, by its vibration at (½, ½, ¼), which the real one doesn't.", "A ferroelectric cell's permittivity is that of one frozen domain. So a dopant or strain that makes it more polar can lower it here, and yet raise it at room temperature, by bringing the Curie point nearer. No such permittivity has a check against measurements.", "A finer k-mesh moved a soft mode's force constant by up to 0.1 eV/Å² in rutile, anatase and SrTiO₃, which is about 3% of a permittivity of 100, and 30% of one of 1,000. Equivalent axes can differ by as much. Four cases were repeated whole on finer meshes, which moved their gaps by under 1%.", "In the first 63 repeats in Quantum ESPRESSO, with other potentials, PBEsol's 1/ε differed by a median 3%. Soft crystals differed more: KTaO₃'s permittivity was about 330 here and 2,500 there, and BaO's 109 and 75.", "A doped cell is one arrangement, and not an average over them. So the arrangement, and the cell's shape, can decide the sign of a change, and of a trend with the share.", "The learned potential slightly favours polar forms. Of the first 135 cells that were searched again from another seed, two ended lower, by 1 and 4 meV per formula unit. "], "static_permittivity_along_a_b_c": {"r²SCAN+rVV10": [22.7, 22.7, 38.8], "PBEsol": [24.8, 24.8, 44.0], "LDA": [22.8, 22.8, 36.8]}, "mean_static_permittivity": {"r²SCAN+rVV10": 28.1, "PBEsol": 31.2, "LDA": 27.5}, "principal_static_permittivities": {"r²SCAN+rVV10": [18.8, 26.7, 38.8], "PBEsol": [20.9, 28.6, 44.0], "LDA": [19.2, 26.4, 36.8]}, "optical_permittivity_along_a_b_c": {"PBEsol on the r²SCAN+rVV10 structure": [5.54, 5.54, 6.29], "PBEsol": [5.58, 5.58, 6.33], "LDA": [5.54, 5.54, 6.29]}, "along c (the most polarisable axis in PBEsol)": {"static_permittivity's_numerical_range": {"r²SCAN+rVV10": [38.2, 39.4], "PBEsol": [43.2, 44.8], "LDA": [36.3, 37.4]}, "permittivity_between_fields_of_±1_MV_per_cm": {"r²SCAN+rVV10": 38.7, "PBEsol": 43.9, "LDA": 36.9}, "polarisation_gained_in_each_field_uC_per_cm2": {"r²SCAN+rVV10": [3.34, 3.34], "PBEsol": [3.8, 3.8], "LDA": [3.18, 3.18]}, "energy_stored_in_each_field_J_per_cm3": {"r²SCAN+rVV10": [1.66, 1.66], "PBEsol": [1.89, 1.89], "LDA": [1.59, 1.59]}}, "soft_mode_along_a_b_c_per_cm": {"r²SCAN+rVV10": [228, 228, 152], "PBEsol": [211, 211, 143], "LDA": [224, 224, 154]}, "its_share_of_the_ions'_permittivity": {"r²SCAN+rVV10": [0.16, 0.16, 0.41], "PBEsol": [0.16, 0.16, 0.44], "LDA": [0.17, 0.17, 0.33]}, "the_cell's_lowest_and_highest_optical_vibration_per_cm": {"PBEsol": [89, 786]}, "gap_eV": {"r²SCAN+rVV10": 2.15, "PBEsol": 1.61, "LDA": 1.66, "HSE06": 3.34, "dielectric-dependent hybrid": 3.34}, "dielectric-dependent_hybrid's_share_of_exact_exchange": 0.173, "space_group": {"r²SCAN+rVV10": "Cmmm", "PBEsol": "Cmmm", "LDA": "Cmmm"}, "a_b_c_A": {"r²SCAN+rVV10": [4.624, 4.624, 3.042], "PBEsol": [4.641, 4.641, 3.039], "LDA": [4.6, 4.6, 3.016]}, "angles_deg": {"r²SCAN+rVV10": [90.0, 90.0, 90.0], "PBEsol": [90.0, 90.0, 89.9], "LDA": [90.0, 90.0, 90.0]}, "volume_per_formula_unit_A3": {"r²SCAN+rVV10": 32.53, "PBEsol": 32.73, "LDA": 31.9}, "mean_polar_shift_of_Ti_along_a_b_c_A": {"r²SCAN+rVV10": [0.0, 0.0, 0.0], "PBEsol": [0.0, 0.0, 0.0], "LDA": [0.0, 0.0, 0.0]}, "what_explains_them_in_r²SCAN+rVV10": {"by_element": {"Ti": {"mean_bond_A": 1.946, "shortest_bond_A": 1.871, "coordination": 5.6, "largest_shift_A": 0.1, "mean_PBEsol_born_charge_along_a_b_c_e": [4.95, 4.95, 6.78]}, "Sb": {"mean_bond_A": 1.98, "shortest_bond_A": 1.934, "coordination": 5.9, "largest_shift_A": 0.05, "mean_PBEsol_born_charge_along_a_b_c_e": [6.0, 6.0, 5.17]}, "Zn": {"mean_bond_A": 2.073, "shortest_bond_A": 2.049, "coordination": 6.0, "largest_shift_A": 0.0, "mean_PBEsol_born_charge_along_a_b_c_e": [2.73, 2.73, 2.55]}, "O": {"largest_shift_A": 0.1, "mean_PBEsol_born_charge_along_a_b_c_e": [-2.46, -2.46, -2.77]}}, "framework's_bonds": {"ideal": 72, "lost": 0, "new": 0}, "valence_edge": {"over_the_mean_potential_at_the_oxygen_cores_eV": 122.75, "elements'_shares": {"O": 0.99}}, "conduction_edge": {"over_the_mean_potential_at_the_oxygen_cores_eV": 124.9, "elements'_shares": {"Ti": 0.66, "O": 0.16, "Sb": 0.16}}}, "changes": {"from": "rutile TiO₂, stress-free", "1000 over the mean static permittivity": {"r²SCAN+rVV10": 32.5, "PBEsol": 30.0, "LDA": 32.3, "methods_agree_on_the_sign": "yes"}, "the permittivity between fields of ±1 MV/cm along the most polarisable axis": {"r²SCAN+rVV10": -265.3, "PBEsol": -371.1, "LDA": -235.1, "methods_agree_on_the_sign": "yes"}, "the gap, in eV": {"r²SCAN+rVV10": -0.06, "PBEsol": -0.26, "LDA": -0.18, "HSE06": -0.06, "dielectric-dependent hybrid": 0.34, "methods_agree_on_the_sign": "no"}}, "r²SCAN+rVV10_structure": {"cell_A": [[4.626, 4.626, 0.0], [4.622, -4.622, 0.0], [0.0, 0.0, -9.126]], "fractional_positions": {"Ti": "0.0000 0.5000 0.8333; 0.0000 0.5000 0.4885; 0.0000 0.5000 0.1781; 0.5000 0.0000 0.8333; 0.5000 0.0000 0.4885; 0.5000 0.0000 0.1781", "Sb": "0.0000 0.0000 0.6614; 0.0000 0.0000 0.0053; 0.5000 0.5000 0.6614; 0.5000 0.5000 0.0053", "Zn": "0.0000 0.0000 0.3333; 0.5000 0.5000 0.3333", "O": "0.0000 0.1947 0.8333; 0.0000 0.8053 0.8333; 0.1950 0.5000 0.6733; 0.0000 0.2050 0.5085; 0.0000 0.7950 0.5085; 0.1868 0.5000 0.3333; 0.0000 0.2050 0.1581; 0.0000 0.7950 0.1581; 0.1950 0.5000 0.9933; 0.5000 0.3053 0.8333; 0.3050 0.0000 0.6733; 0.6950 0.0000 0.6733; 0.5000 0.2950 0.5085; 0.3132 0.0000 0.3333; 0.6868 0.0000 0.3333; 0.5000 0.2950 0.1581; 0.3050 0.0000 0.9933; 0.6950 0.0000 0.9933; 0.5000 0.6947 0.8333; 0.5000 0.7050 0.5085; 0.5000 0.7050 0.1581; 0.8050 0.5000 0.6733; 0.8132 0.5000 0.3333; 0.8050 0.5000 0.9933"}}, "run_times": ["a search with the learned potential PET-MAD, 3 runs (36 atoms): 144 to 380 s each on 16 vCPUs (AMD EPYC, Intel Xeon).", "a search with the learned potential PET-MAD, 3 runs (36 atoms): 305 to 555 s each on 32 vCPUs (AMD EPYC).", "PBEsol relaxation in VASP, 23 runs (36 atoms): 216 to 894 s each on 32 vCPUs (AMD EPYC, Intel Xeon).", "PBEsol forces on displaced atoms in VASP, 15 runs (36 atoms): 1,010 to 3,095 s each on 32 vCPUs (AMD EPYC, Intel Xeon).", "r²SCAN+rVV10 relaxation in VASP, 5 runs (36 atoms): 970 to 1,831 s each on 32 vCPUs (AMD EPYC, Intel Xeon).", "PBEsol permittivity and Born charges by perturbation theory in VASP, 5 runs (36 atoms): 1,674 to 7,674 s each on 32 vCPUs (AMD EPYC, Intel Xeon).", "r²SCAN+rVV10 forces on displaced atoms in VASP, 12 runs (36 atoms): 815 to 1,797 s each on 32 vCPUs (AMD EPYC, Intel Xeon).", "r²SCAN+rVV10 forces on a crystal that slides across the grid in VASP, 4 runs (36 atoms): 882 to 1,811 s each on 16 vCPUs (AMD EPYC, Intel Xeon).", "r²SCAN+rVV10 relaxation under constant forces in VASP, 2 runs (36 atoms): 912 to 1,427 s each on 32 vCPUs (Intel Xeon).", "PBEsol relaxation under constant forces in VASP, 2 runs (36 atoms): 301 to 310 s each on 32 vCPUs (AMD EPYC).", "LDA relaxation in VASP, 4 runs (36 atoms): 237 to 574 s each on 32 vCPUs (AMD EPYC, Intel Xeon).", "LDA forces on displaced atoms in VASP, 7 runs (36 atoms): 197 to 1,579 s each on 32 vCPUs (AMD EPYC, Intel Xeon).", "LDA permittivity and Born charges by perturbation theory in VASP, 2 runs (36 atoms): 1,550 to 2,752 s each on 32 vCPUs (AMD EPYC, Intel Xeon).", "LDA relaxation under constant forces in VASP, 2 runs (36 atoms): 300 to 364 s each on 32 vCPUs (AMD EPYC, Intel Xeon).", "r²SCAN+rVV10 levels on a fine mesh in VASP (36 atoms): 661 s on 32 vCPUs (Intel Xeon).", "PBEsol levels on a fine mesh in VASP, 4 runs (36 atoms): 277 to 581 s each on 32 vCPUs (AMD EPYC, Intel Xeon).", "LDA levels on a fine mesh in VASP (36 atoms): 444 s on 32 vCPUs (AMD EPYC).", "HSE06 single point in VASP, 3 runs (36 atoms): 1,173 to 2,369 s each on 32 vCPUs (AMD EPYC, Intel Xeon).", "dielectric-dependent hybrid single point in VASP (36 atoms): 2,125 s on 32 vCPUs (AMD EPYC)."]}